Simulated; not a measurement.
{"title": "AsH₂C(CH₃)₃(g) + CH₃* → AsHC(CH₃)₃* + CH₄(g), at a surface Al atom on AlAs(110)", "sort": "exchange with a surface group", "process": "epitaxy on AlAs from the vapour, or its doping, pretreatment or contamination", "equation": "AsH₂C(CH₃)₃(g) + CH₃* → AsHC(CH₃)₃* + CH₄(g)", "surface": "AlAs(110): unreconstructed, and the face of cleavage rather than the usual one of growth. It is clean but for the reacting site. The site is two bonded surface atoms (Al and As), of which the first bears CH₃ and the second H. The step takes place at the first of those two atoms. In the equation, * marks a group on the surface.", "molecules": ["tert-butylarsine"], "series": [{"series": "exchange with a surface group, as the reaction changes (crystal: AlAs; face: (110); cover of the other sites: none; other atom's group: H; at a surface Al atom)", "what_changes": "the reaction", "here": "AsH₂C(CH₃)₃(g) + CH₃* → AsHC(CH₃)₃* + CH₄(g)"}, {"series": "exchange with a surface group, as the crystal changes (reaction: AsH₂C(CH₃)₃(g) + CH₃* → AsHC(CH₃)₃* + CH₄(g); face: (110); cover of the other sites: none; other atom's group: H)", "what_changes": "the crystal", "here": "AlAs, at a surface Al atom"}], "method": {"slab": "The slab has 5 atomic layers, and was built at the bulk's r²SCAN+rVV10 lattice constants. Its lowest layer is held, as is the underside's ending of H. The top's reconstruction and cover were chosen, and weren't tested against others. For this record DFT relaxed all but the 24 held atoms of the slab's 77 (Al₃₀As₃₀CH₁₆), in a periodic cell of 12.02 by 11.33 Å at 90° (1.36 nm²) that is 27.5 Å high.", "dft": "Plane-wave PAW DFT in our DFT code, with a cutoff of 510 eV (around which the plane waves fade out), a 2×2 mesh of k-points shifted from Γ by 0.5 and 0.5 of a step, Gaussian smearing of 0.02 eV and a dipole correction. Each gas is one molecule in a box, at the same cutoff. Structures were converged on r²SCAN+rVV10's own forces, to 0.03 eV/Å unless a doubt says otherwise, by our optimiser, in which a learned potential only chooses the next point. Each energy is then a single point with a search for lower electronic states, magnetic ones included. The values in HSE06-D3(BJ), rev-vdW-DF2, RPBE and ωB97M-V are such single points on r²SCAN+rVV10's structures, and not those methods' own minima or saddles. RPBE has no dispersion term, so can put a state that dispersion binds, as it does a large adsorbed molecule, far too high.", "search": "Paths were searched with the potential PET-MAD (PET-MAD-S 1.6, learned from r²SCAN without spin), with D3(BJ) added. From 3 choices of reacting atoms it relaxed 111 poses with the bonds half made, tried to climb from 16 of them to saddles, and drove the bonds from 10 other starts, and found 24 paths, repeats included. A first search, which drew the gas to the group's own site, gave a higher path. This one drew it to the bare atoms beside that site. 3 of the lowest paths were then tried in DFT. The record gives one that runs downhill from the gas if there is one, and otherwise the lowest, preferring those without side reactions. Each saddle has a negative curvature in DFT, and was followed down on both sides. A lower path, or another reaction altogether, may exist. Any barrier between the gas and the path's start wasn't searched for in DFT.", "zero_point_terms": "They are harmonic, from the vibrations of 16 atoms at and around the reacting bonds, with all the others held. Each is for r²SCAN+rVV10's own states, and needn't suit a method whose value is between others. None is given for a value whose free molecule isn't wholly among those atoms.", "warnings": "The optimiser's points go through the program's interface for dynamics, which can warn of a trajectory's energy whenever the search jumps to an unrelated structure. A real change of electronic state at a given structure shows against its single point, and is then listed as a doubt."}, "known_errors": ["This sort of step hasn't been checked against measurements. Where 17 of our saddles' energies from the gas were set against experiments, mostly for small molecules on silicon and metals, r²SCAN+rVV10 was off by 0.38 eV on average (70% of their mean size), and too low in 16. On the same structures the error was 0.30 eV (55%) in rev-vdW-DF2, 0.28 eV (51%) in RPBE.", "In 94 random steps of this kind, a second search with two to four times the tries found a path more than 0.1 eV lower, or one with no barrier, in 6, where barriers averaged 1.0 eV. Six slower ones hadn't ended, and neither search can find a mechanism that wasn't among its routes.", "On our structures, mostly of non-metals, VASP's single points repeated 133 of r²SCAN+rVV10's barriers to 0.008 eV on average (1% of their mean size), and 159 reaction energies to 0.012 eV (1%). A finer k-mesh moved such values by under 0.01 eV on average (under 1%), and by 0.17 eV at most.", "Energies are electronic ones, extrapolated to no smearing, with no zero-point, thermal or entropy terms and no spin–orbit coupling. They hold for this slab and coverage, and the slab's size wasn't varied for this case."], "reacting_bonds": {"site_and_mechanism": "the molecule's H atom bonds to the surface group's C atom, and the rest of the molecule stays on the surface", "bonds_to_form": ["H92–C74"], "bonds_to_break": ["As78–H92", "Al8–C74"], "pairs_that_the_search_drew_together": ["As78–Al7"]}, "outcome": "One saddle was found on the path.", "values": [{"quantity": "barrier", "definition": "The energy of the saddle less that of the path's start.", "eV": {"r²SCAN+rVV10": 1.11, "HSE06-D3(BJ)": 1.17, "rev-vdW-DF2": 1.08, "RPBE": 1.13, "ωB97M-V": 1.37}, "agreement": "The slab's 4 methods with dispersion span 0.29 eV, or 26% of r²SCAN+rVV10's value.", "zero_point_term_to_add_eV": {"r²SCAN+rVV10": -0.07}}, {"quantity": "saddle's energy from the gas", "definition": "The energy of the saddle less that of the reactants apart. It's negative where the saddle lies below the gas's level.", "eV": {"r²SCAN+rVV10": -0.18, "HSE06-D3(BJ)": -0.39, "rev-vdW-DF2": -0.02, "RPBE": 0.85, "ωB97M-V": 0.04}, "agreement": "The slab's 4 methods with dispersion disagree on the sign, and span 0.43 eV, or 239% of r²SCAN+rVV10's value. RPBE, without dispersion, has the opposite sign to r²SCAN+rVV10."}, {"quantity": "reverse barrier", "definition": "The energy of the saddle less that of the path's end.", "eV": {"r²SCAN+rVV10": 0.79, "HSE06-D3(BJ)": 0.84, "rev-vdW-DF2": 0.86, "RPBE": 0.97, "ωB97M-V": 1.07}, "agreement": "The slab's 4 methods with dispersion span 0.28 eV, or 35% of r²SCAN+rVV10's value.", "zero_point_term_to_add_eV": {"r²SCAN+rVV10": -0.12}}, {"quantity": "adsorption energy", "definition": "The energy of the path's start less that of the reactants apart. It's negative where the gas binds, before it reacts. Only places near the reacting sites were searched.", "eV": {"r²SCAN+rVV10": -1.29, "HSE06-D3(BJ)": -1.56, "rev-vdW-DF2": -1.1, "RPBE": -0.28, "ωB97M-V": -1.34}, "agreement": "The slab's 4 methods with dispersion agree on the sign, and span 0.46 eV, or 36% of r²SCAN+rVV10's value. RPBE, without dispersion, has the same sign as r²SCAN+rVV10."}, {"quantity": "reaction energy", "definition": "The energy of the products apart less that of the reactants apart. It's negative where the step releases energy. The surface after was relaxed from this path's end, and may not be in its lowest form.", "eV": {"r²SCAN+rVV10": -0.73, "HSE06-D3(BJ)": -0.92, "rev-vdW-DF2": -0.71, "RPBE": -0.36, "ωB97M-V": -0.72}, "agreement": "The slab's 4 methods with dispersion agree on the sign, and span 0.21 eV, or 29% of r²SCAN+rVV10's value. RPBE, without dispersion, has the same sign as r²SCAN+rVV10."}, {"quantity": "reaction energy to the lowest product found", "definition": "The same equation's energy, to the lowest product of a separate search over sites and conformers, which a learned potential proposed and DFT relaxed. This case's series take this value. In it Al7 is bonded to As19, As4, As6 and As78; Al8 is bonded to As20, As4, As5 and As78; As78 is bonded to H93, C79, Al7 and Al8. It's the lower of the two in r²SCAN+rVV10, but in ωB97M-V the product of the plain reaction energy lies lower.", "eV": {"r²SCAN+rVV10": -0.8, "HSE06-D3(BJ)": -1.02, "rev-vdW-DF2": -0.75, "RPBE": -0.35, "ωB97M-V": -0.68}, "agreement": "The slab's 4 methods with dispersion agree on the sign, and span 0.34 eV, or 42% of r²SCAN+rVV10's value. RPBE, without dispersion, has the same sign as r²SCAN+rVV10."}, {"quantity": "reaction energy before anything leaves", "definition": "The energy of the path's end less that of the reactants apart.", "eV": {"r²SCAN+rVV10": -0.97, "HSE06-D3(BJ)": -1.23, "rev-vdW-DF2": -0.88, "RPBE": -0.12, "ωB97M-V": -1.03}, "agreement": "The slab's 4 methods with dispersion agree on the sign, and span 0.35 eV, or 36% of r²SCAN+rVV10's value. RPBE, without dispersion, has the same sign as r²SCAN+rVV10."}, {"quantity": "desorption energy of what leaves", "definition": "The energy of the products apart less that of the path's end. It includes the surface's relaxation afterwards, and no barrier to it was searched for.", "eV": {"r²SCAN+rVV10": 0.25, "HSE06-D3(BJ)": 0.31, "rev-vdW-DF2": 0.17, "RPBE": -0.25, "ωB97M-V": 0.31}, "agreement": "The slab's 4 methods with dispersion agree on the sign, and span 0.14 eV, or 56% of r²SCAN+rVV10's value. RPBE, without dispersion, has the opposite sign to r²SCAN+rVV10.", "zero_point_term_to_add_eV": {"r²SCAN+rVV10": -0.03}}], "rate_constants": {"about": "log₁₀ of rates in s⁻¹ over one saddle at one site, by harmonic transition-state theory. Each takes its method's energies, and r²SCAN+rVV10's quantum vibrations of the atoms that the zero-point terms cover, with those under 50 cm⁻¹ raised to that. The spread is that of the methods with dispersion. It isn't the whole error, since tunnelling, other paths, anharmonic motion and the other atoms' entropy are left out. None is given where a barrier is too low for the theory, or from a molecule that the method binds by under 3kT. They haven't been checked against measurements, and aren't rates of growth or etching.", "tables": [{"of": "From the path's start over the saddle. The molecule can desorb instead, so this doesn't rank gases by how readily they react.", "rates": [{"celsius": 400, "log10_per_second": {"r²SCAN+rVV10": 4.5, "HSE06-D3(BJ)": 4.1, "rev-vdW-DF2": 4.8, "RPBE": 4.4, "ωB97M-V": 2.5}, "spread_in_decades": 2.3}, {"celsius": 550, "log10_per_second": {"r²SCAN+rVV10": 6.0, "HSE06-D3(BJ)": 5.6, "rev-vdW-DF2": 6.2, "RPBE": 5.9, "ωB97M-V": 4.3}, "spread_in_decades": 1.9}, {"celsius": 700, "log10_per_second": {"r²SCAN+rVV10": 7.0, "HSE06-D3(BJ)": 6.6, "rev-vdW-DF2": 7.1, "RPBE": 6.9, "ωB97M-V": 5.6}, "spread_in_decades": 1.5}]}, {"of": "Backwards from the path's end over the saddle. The molecule can desorb instead, so this doesn't rank gases by how readily they react.", "rates": [{"celsius": 400, "log10_per_second": {"r²SCAN+rVV10": 5.9, "HSE06-D3(BJ)": 5.6, "rev-vdW-DF2": null, "RPBE": null, "ωB97M-V": 3.8}}, {"celsius": 550, "log10_per_second": {"r²SCAN+rVV10": 6.8, "HSE06-D3(BJ)": 6.5, "rev-vdW-DF2": null, "RPBE": null, "ωB97M-V": 5.1}}, {"celsius": 700, "log10_per_second": {"r²SCAN+rVV10": null, "HSE06-D3(BJ)": 7.2, "rev-vdW-DF2": null, "RPBE": null, "ωB97M-V": 6.0}}]}]}, "states": {"about": "All of these are r²SCAN+rVV10's, unless a key names another method. An atom's number is its place in the cell, and a bonded neighbour is any atom within about 1.3 times the sum of the covalent radii, which at a saddle can be a mere contact. Energies count from the surface before the step, with any arriving gas far away. An imaginary wavenumber is from DFT's curvature along a direction that the optimiser's model gave, so its size is a lower limit. Stiff vibrations are the harmonic ones above 1300 cm⁻¹, of the atoms around the reacting bonds alone. A slab's gap and edges are those of the whole thin slab at its k-points, surface states and underside included, so they aren't the material's own. Those points omit Γ, so they can overstate even the slab's gap, and serve only to compare states. Where a molecule has no bound empty level, its LUMO is a state of its box. The dipole is the whole cell's, and is positive where its positive end is on top.", "in_order": [{"state": "the surface before the step", "is": "a minimum", "lengths_Å": {"Al8–C74": 1.95}, "stiff_vibrations_per_cm": [1436, 1441, 2199, 3008, 3084, 3094], "bonded_neighbours_Å": {"Al7": "As6 2.37, As19 2.39, As4 2.43", "Al8": "C74 1.95, As5 2.46, As20 2.49, As4 2.56", "C74": "H75 1.09, H77 1.09, H76 1.09, Al8 1.95"}, "bader_charges_e": {"Al7": 1.99, "Al8": 2.19, "C74": -0.75}, "gap_eV": {"r²SCAN+rVV10": 1.9, "HSE06-D3(BJ)": 2.27}, "band_edges_from_the_vacuum_eV": {"r²SCAN+rVV10": {"highest_filled": -5.7, "lowest_empty": -3.79}, "HSE06-D3(BJ)": {"highest_filled": -5.91, "lowest_empty": -3.65}}, "dipole_e_Å": 0.1}, {"state": "the arriving gas", "is": "a molecule of AsC₄H₁₁", "lengths_Å": {"As78–H92": 1.52}, "stiff_vibrations_per_cm": [2159, 2173], "bonded_neighbours_Å": {"As78": "H93 1.52, H92 1.52, C79 2.01", "H92": "As78 1.52"}, "bader_charges_e": {"As78": 0.73, "H92": -0.27}, "homo_lumo_gap_eV": {"r²SCAN+rVV10": 5.76, "HSE06-D3(BJ)": 5.99}}, {"state": "the path's start", "is": "a minimum", "energy_eV": -1.29, "lengths_Å": {"H92–C74": 4.12, "As78–H92": 1.5, "Al8–C74": 1.96, "As78–Al7": 2.57}, "stiff_vibrations_per_cm": [1435, 1443, 2178, 2227, 2248, 2994, 3075, 3083], "bonded_neighbours_Å": {"Al7": "As6 2.41, As19 2.44, As4 2.47, As78 2.57", "Al8": "C74 1.96, As5 2.46, As20 2.49, As4 2.54", "C74": "H75 1.09, H77 1.09, H76 1.10, Al8 1.96", "As78": "H92 1.50, H93 1.51, C79 2.00, Al7 2.57", "H92": "As78 1.50"}, "bader_charges_e": {"Al7": 2.08, "Al8": 2.19, "C74": -0.73, "As78": 0.48, "H92": -0.19, "sum over the atoms from the gas": -0.01}, "gap_eV": {"r²SCAN+rVV10": 1.95, "HSE06-D3(BJ)": 2.31}, "dipole_e_Å": 0.78}, {"state": "the saddle", "is": "a saddle", "energy_eV": -0.18, "lengths_Å": {"H92–C74": 1.42, "As78–H92": 1.85, "Al8–C74": 2.1, "As78–Al7": 2.48}, "angles_deg": {"As78–H92–C74": 163, "Al8–C74–H92": 80}, "imaginary_wavenumber_per_cm": 1088, "stiff_vibrations_per_cm": [1341, 1435, 1463, 2179, 2191, 2852, 3045, 3120], "bonded_neighbours_Å": {"Al7": "As6 2.43, As19 2.45, As78 2.48, As4 2.51", "Al8": "C74 2.10, As5 2.44, As20 2.45, As4 2.49", "C74": "H76 1.09, H75 1.09, H77 1.11, Al8 2.10", "As78": "H93 1.51, H92 1.85, C79 2.02, Al7 2.48", "H92": "As78 1.85"}, "bader_charges_e": {"Al7": 2.07, "Al8": 2.17, "C74": -0.67, "As78": -0.03, "H92": 0.18}, "gap_eV": {"r²SCAN+rVV10": 2.0, "HSE06-D3(BJ)": 2.36}, "dipole_e_Å": 0.61}, {"state": "the path's end", "is": "a minimum", "energy_eV": -0.97, "lengths_Å": {"H92–C74": 1.1, "As78–H92": 3.04, "Al8–C74": 2.68, "As78–Al7": 2.46}, "bonded_neighbours_Å": {"Al7": "As6 2.45, As78 2.46, As19 2.49, As4 2.55", "Al8": "As5 2.39, As20 2.41, As4 2.45", "C74": "H76 1.09, H75 1.09, H77 1.09, H92 1.10", "As78": "H93 1.53, C79 2.04, Al7 2.46", "H92": "C74 1.10"}, "bader_charges_e": {"Al7": 2.03, "Al8": 2.06, "C74": -0.09, "As78": -0.18, "H92": -0.06}, "gap_eV": {"r²SCAN+rVV10": 1.79, "HSE06-D3(BJ)": 2.21}, "dipole_e_Å": 0.29}, {"state": "the surface after the step", "is": "a minimum", "lengths_Å": {"As78–Al7": 2.46}, "stiff_vibrations_per_cm": [2114, 2201], "bonded_neighbours_Å": {"Al7": "As6 2.46, As78 2.46, As19 2.49, As4 2.55", "Al8": "As5 2.37, As20 2.40, As4 2.43", "As78": "H93 1.53, C79 2.03, Al7 2.46"}, "bader_charges_e": {"Al7": 2.02, "Al8": 1.99, "As78": -0.16}, "gap_eV": {"r²SCAN+rVV10": 1.71, "HSE06-D3(BJ)": 2.13}, "band_edges_from_the_vacuum_eV": {"r²SCAN+rVV10": {"highest_filled": -5.45, "lowest_empty": -3.74}, "HSE06-D3(BJ)": {"highest_filled": -5.74, "lowest_empty": -3.61}}, "dipole_e_Å": 0.13}, {"state": "the leaving gas", "is": "a molecule of CH₄", "lengths_Å": {"H92–C74": 1.09}, "bonded_neighbours_Å": {"C74": "H76 1.09, H92 1.09, H77 1.09, H75 1.09", "H92": "C74 1.09"}, "bader_charges_e": {"C74": 0.02, "H92": -0.01}, "homo_lumo_gap_eV": {"r²SCAN+rVV10": 9.73, "HSE06-D3(BJ)": 10.18}}]}, "structures": {"about": "Positions in Å of the reacting groups and the atoms that hold them, with the vacuum along +z. The slab is periodic in its plane, so two bonded atoms may be printed a cell apart. The minima and saddles are r²SCAN+rVV10's.", "the path's start": "As4 2.02 4.28 15.17; As5 6.00 3.96 15.53; As6 -2.04 3.93 15.49; Al7 -0.18 5.41 15.13; Al8 4.17 5.60 15.43; As19 0.00 7.02 13.30; As20 4.01 6.98 13.36; C74 4.04 6.62 17.10; H75 3.25 7.37 17.08; H76 3.85 5.94 17.94; H77 4.98 7.14 17.31; As78 -0.13 6.76 17.31; C79 -1.58 6.76 18.69; C80 -2.94 6.85 18.02; H81 -3.71 6.93 18.79; H82 -3.02 7.73 17.37; H83 -3.15 5.95 17.43; C84 -1.45 5.44 19.45; H85 -2.24 5.40 20.21; H86 -1.58 4.58 18.79; H87 -0.49 5.35 19.96; C88 -1.34 7.95 19.60; H89 -2.08 7.94 20.41; H90 -0.34 7.93 20.05; H91 -1.45 8.89 19.06; H92 0.24 8.21 17.18; H93 1.03 6.33 18.17", "the saddle": "As4 2.01 4.20 15.07; As5 5.98 4.00 15.54; As6 -2.03 4.00 15.55; Al7 -0.14 5.49 15.25; Al8 4.10 5.53 15.29; As19 0.00 7.01 13.32; As20 4.00 7.01 13.33; C74 4.17 6.73 17.02; H75 3.87 7.75 17.25; H76 4.36 6.18 17.95; H77 5.16 6.90 16.56; As78 0.96 6.36 17.30; C79 0.04 7.32 18.82; C80 -1.44 6.96 18.76; H81 -1.96 7.42 19.61; H82 -1.91 7.32 17.84; H83 -1.60 5.88 18.82; C84 0.67 6.82 20.11; H85 0.21 7.33 20.96; H86 0.53 5.74 20.25; H87 1.74 7.03 20.15; C88 0.24 8.82 18.68; H89 -0.27 9.32 19.52; H90 1.29 9.09 18.71; H91 -0.20 9.20 17.76; H92 2.77 6.50 16.92; H93 0.97 5.00 17.96", "the path's end": "As4 1.96 4.26 15.15; As5 6.03 3.96 15.53; As6 -2.03 3.94 15.51; Al7 -0.21 5.58 15.45; Al8 4.16 5.34 14.99; As19 -0.01 6.97 13.39; As20 4.01 7.05 13.29; C74 4.29 6.77 17.25; H75 3.94 7.68 17.73; H76 4.66 6.05 17.98; H77 5.08 7.05 16.55; As78 0.46 6.46 17.65; C79 -1.15 7.00 18.77; C80 -2.49 6.71 18.12; H81 -3.30 7.06 18.77; H82 -2.60 7.23 17.17; H83 -2.63 5.64 17.96; C84 -1.03 6.25 20.09; H85 -1.80 6.61 20.79; H86 -1.18 5.17 19.95; H87 -0.06 6.40 20.56; C88 -0.99 8.50 19.02; H89 -1.81 8.86 19.66; H90 -0.05 8.72 19.53; H91 -1.02 9.07 18.09; H92 3.38 6.37 16.78; H93 0.42 4.98 18.06"}, "run_times": ["relaxations with the learned potential PET-MAD and D3(BJ) (77 atoms): 23 s on 8 vCPUs (Intel Xeon).", "search for the step's paths with the learned potential PET-MAD and D3(BJ), 2 runs (93 atoms): 1,382 to 1,410 s each on 16 vCPUs (AMD EPYC, Intel Xeon).", "r²SCAN+rVV10 relaxation in our DFT code, with the learned potential PET-MAD choosing the steps, 13 runs (77 to 93 atoms): 59 to 183 s each on 16 vCPUs (AMD EPYC, Intel Xeon, Intel Xeon 6975P-C).", "r²SCAN+rVV10 single point in our DFT code, with a search for lower electronic states, 19 runs (77 to 93 atoms): 87 to 248 s each on 16 vCPUs (AMD EPYC, Intel Xeon).", "r²SCAN+rVV10 relaxation of a molecule in our DFT code, with the learned potential PET-MAD choosing the steps, 3 runs (5 to 16 atoms): 20 to 46 s each on 8 vCPUs (AMD EPYC, Intel Xeon).", "r²SCAN+rVV10 single point of a molecule in our DFT code, with a search for lower electronic states, 3 runs (5 to 16 atoms): 14 to 24 s each on 8 vCPUs (AMD EPYC).", "r²SCAN+rVV10 search for saddles and their ends in our DFT code, with the learned potential PET-MAD choosing the steps, 2 runs (93 atoms): 1,774 to 2,191 s each on 16 vCPUs (AMD EPYC, Intel Xeon).", "rev-vdW-DF2 single point of a molecule in our DFT code, with a search for lower electronic states, 3 runs (5 to 16 atoms): 12 to 41 s each on 8 vCPUs (AMD EPYC, Intel Xeon).", "RPBE single point of a molecule in our DFT code, with a search for lower electronic states, 3 runs (5 to 16 atoms): 6 to 15 s each on 8 vCPUs (AMD EPYC).", "HSE06-D3(BJ) single point of a molecule in our DFT code, with a search for lower electronic states, 3 runs (5 to 16 atoms): 10 to 48 s each on 8 vCPUs (AMD EPYC, Intel Xeon).", "ωB97M-V single point of a molecule in our DFT code, with a search for lower electronic states, 3 runs (5 to 16 atoms): 27 to 60 s each on 8 vCPUs (AMD EPYC).", "rev-vdW-DF2 single point in our DFT code, with a search for lower electronic states, 2 runs (77 to 88 atoms): 108 to 152 s each on 16 vCPUs (AMD EPYC, Intel Xeon).", "RPBE single point in our DFT code, with a search for lower electronic states, 2 runs (77 to 88 atoms): 89 to 123 s each on 16 vCPUs (Intel Xeon).", "HSE06-D3(BJ) single point in our DFT code, with a search for lower electronic states (77 atoms): 496 s on 16 vCPUs (AMD EPYC).", "ωB97M-V single point in our DFT code, with a search for lower electronic states (77 atoms): 2,177 s on 16 vCPUs (AMD EPYC).", "rev-vdW-DF2 single points on 4 structures in our DFT code, with a search for lower electronic states, 2 runs (93 atoms): 328 to 534 s each on 16 vCPUs (AMD EPYC, Intel Xeon).", "RPBE single points on 4 structures in our DFT code, with a search for lower electronic states, 2 runs (93 atoms): 251 to 262 s each on 16 vCPUs (AMD EPYC).", "HSE06-D3(BJ) single points on 4 structures in our DFT code, with a search for lower electronic states, 2 runs (93 atoms): 81 s each on one H100.", "ωB97M-V single points on 4 structures in our DFT code, with a search for lower electronic states, 2 runs (93 atoms): 220 to 225 s each on one H100.", "r²SCAN+rVV10 force constants by finite differences in our DFT code, 10 runs (77 to 93 atoms): 636 to 1,713 s each on 16 vCPUs (AMD EPYC).", "r²SCAN+rVV10 force constants by finite differences in our DFT code, 3 runs (5 to 16 atoms): 50 to 74 s each on 8 vCPUs (AMD EPYC).", "search for the lowest product with the learned potential PET-MAD and D3(BJ) (93 atoms): 233 s on 16 vCPUs (AMD EPYC).", "HSE06-D3(BJ) single point in our DFT code, with a search for lower electronic states (88 atoms): 26 s on one H100.", "ωB97M-V single point in our DFT code, with a search for lower electronic states (88 atoms): 60 s on one H100."]}